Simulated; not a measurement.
{"formula": "Ba5AgIn2", "space_group": "I4/mcm", "property": "magnetic ground state among collinear orders", "method": {"name": "r²SCAN", "program": "dft", "known_error": "On metals with no moment on V to Ni or in an f shell in our tests, it told rightly whether a magnet has a net moment or is an antiferromagnet in 4 of 7, gave moments to 7 of 18 that have no magnetic order, and made weak magnets' moments several times too large. Its competing phases and elements may have used any of our builds. Put on one zero, their energies agreed within 0.13 meV per atom in nine of ten, but about one magnetic run in fifty ended in another state."}, "notes": ["The moments are spins alone, and a site's is that within a sphere whose radius is about 0.4 of its atom's shortest bond.", "A label such as Ba2 counts that element's sites, in the structure's order."], "caution": "Some of these results are doubtful; see the notes after them.", "values": {"magnetic_order": "antiferromagnetic", "kind_of_order_is_decided_in_this_method": false, "net_moment_μB_per_formula_unit": 0.0, "site_moments_μB": {"Ba2": [0.04, -0.04]}, "list_of_orders": [{"order": "spins opposed in 1/6 of the Ag–Ba2 pairs at 3.84 Å and 1/3 of the Ba2–Ba2 pairs at 4.24 Å", "energy_meV_per_magnetic_atom": -2.4}, {"order": "parallel spins", "energy_meV_per_magnetic_atom": 0}]}, "structure": {"cell": {"a": 9.058, "c": 17.494}, "sites": [["Ba", "4c", 0, 0, 0], ["Ba", "16l", 0.1705, 0.6705, 0.1439], ["Ag", "4a", 0, 0, 0.25], ["In", "8h", 0.3839, 0.8839, 0]], "relaxed_in": "r²SCAN", "starting_structure": "a calculated one from the Alexandria database"}, "ground_state": {"method": "r²SCAN", "program": "dft", "energy_above_hull_meV_per_atom": null}, "notes_on_the_results": {"notes": ["By their coarse meshes of k-points, the list's energies can be several meV off.", "The magnetic order is undecided, since the lowest states are too close to rank with confidence. One of them has a net moment of 0.3 μB per formula unit, and the values are for another. Spins are opposed in all of the Ba2–Ba2 pairs at 4.24 Å and in none at 4.37 Å. Each spin is spread over several atoms or lies between them. The spin density's absolute value adds up to 1.01 μB per formula unit, and the moments within atomic spheres, without their signs, to 0.14. The state that counts as parallel spins has a net moment of 0.30 μB per formula unit, though part of that state's own spin density is opposed, so that its absolute value adds up to 1.25. DFT often gives a metal weak moments that the real one lacks, so this one's may not be real.", "This is the lowest state found from 13 collinear starts. The list's distances and energies, per magnetic atom, are from rougher runs with fewer k-points, on the structure relaxed from parallel spins. The order that ends lowest has all of Ba2–Ba2 at 4.24 Å opposed. With the two compared states relaxed and with the full k-points, this state lies 3.7 meV per magnetic atom below parallel spins. Most of the moment lies outside the spheres of the atoms that count as magnetic, so these energies aren't couplings between those atoms' spins. The list leaves out the starts that lost their opposed spins, or that were compared only on other k-points. With the full k-points, the start that is lowest in the list ends 1.6 meV per magnetic atom above this order, before either is relaxed. The atoms that count as magnetic here are 4/5 of the Ba."]}}